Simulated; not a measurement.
{"material": "amorphous Si₅₄B₄₆ oxynitride with 10% N", "nominal_atomic_percent": {"B": 17.13, "N": 6.28, "O": 56.49, "Si": 20.11}, "how_its_cells_were_made": "The learned potential PET-MAD-S 1.6 cooled 6 melts of about 99 atoms (starting temperature 4200 to 4400 K) at 120 K/ps, with its pressure corrected to DFT's, to 45% of their starting temperature, and then to 300 K in a few ps. VASP, in r²SCAN+rVV10 without spin, then relaxed each glass's atoms and volume at 0 K. Springs kept the hot anions from pairing. So fast a quench leaves more disorder than a real glass has, and the composition may really crystallise or unmix.", "caution": "Some of these results are doubtful; see the notes after them.", "cell": "Number 6 of 6. One cell's values scatter about the glass's.", "atoms_in_the_cell": {"B": 17, "N": 7, "O": 55, "Si": 20}, "structure": {"method": "A learned potential's quench, last relaxed in r²SCAN+rVV10 by our DFT code.", "cubic_cell_side_angstrom": 11.249, "positions_angstrom": {"B": [[3.07, 7.56, 6.82], [0.03, 3.77, 10.35], [5.69, 5.61, 9.91], [10.48, 2.63, 6.44], [4.0, 1.46, 6.93], [2.45, 0.46, 2.93], [10.22, 2.81, 2.36], [2.21, 2.93, 11.08], [10.52, 8.35, 3.53], [5.9, 9.14, 8.05], [6.73, 1.99, 2.49], [6.78, 9.16, 3.75], [10.33, 10.62, 9.51], [1.87, 7.22, 8.61], [6.39, 10.47, 5.87], [8.56, 7.41, 3.75], [6.26, 10.79, 1.8]], "N": [[1.27, 4.06, 11.05], [10.31, 4.67, 9.94], [5.54, 10.09, 7.01], [10.29, 10.92, 10.89], [5.84, 9.79, 2.8], [4.4, 2.1, 5.65], [9.96, 2.86, 7.59]], "O": [[2.67, 2.34, 9.94], [6.48, 4.65, 10.52], [6.63, 0.54, 5.61], [9.25, 3.57, 2.96], [2.26, 1.35, 3.93], [6.94, 0.65, 2.24], [8.12, 4.75, 8.0], [5.27, 2.33, 10.58], [8.75, 4.49, 5.45], [1.91, 6.95, 7.27], [4.1, 10.21, 4.81], [11.01, 4.94, 4.32], [1.41, 10.94, 2.5], [5.83, 9.46, 9.37], [8.79, 1.84, 10.08], [4.05, 3.19, 3.27], [11.0, 2.48, 5.27], [10.4, 9.36, 8.91], [6.84, 3.03, 6.36], [0.55, 8.77, 3.72], [4.44, 1.94, 8.11], [3.06, 8.91, 2.81], [7.46, 8.07, 3.31], [10.32, 0.36, 8.49], [2.06, 3.62, 4.89], [6.5, 5.68, 6.2], [8.65, 6.09, 3.43], [9.6, 8.02, 4.48], [10.02, 8.16, 2.25], [0.27, 2.88, 2.8], [2.31, 4.86, 2.15], [0.21, 6.19, 1.23], [1.0, 8.69, 1.1], [3.01, 8.92, 6.79], [5.95, 10.66, 0.48], [3.11, 7.46, 9.17], [6.31, 7.87, 7.74], [11.11, 2.33, 10.13], [9.5, 6.86, 8.54], [9.86, 1.96, 1.36], [2.77, 2.53, 1.04], [5.13, 6.61, 10.65], [4.0, 8.91, 11.18], [2.64, 6.54, 0.26], [6.75, 2.89, 1.44], [5.44, 5.53, 8.56], [3.23, 0.32, 6.89], [6.92, 9.52, 5.05], [6.54, 2.43, 3.78], [4.19, 6.84, 6.52], [3.75, 0.16, 2.53], [10.04, 7.77, 10.95], [4.06, 0.06, 10.02], [4.63, 4.31, 0.98], [0.75, 7.28, 9.35]], "Si": [[5.59, 6.5, 7.26], [5.86, 3.52, 0.26], [9.96, 1.87, 8.91], [1.52, 9.31, 2.5], [3.93, 10.18, 6.41], [4.22, 9.99, 3.21], [6.11, 2.04, 5.31], [3.45, 3.74, 1.9], [9.89, 1.22, 11.19], [3.23, 2.54, 4.5], [0.57, 3.53, 4.27], [4.96, 10.09, 10.59], [9.4, 4.81, 4.02], [10.95, 7.72, 1.01], [4.12, 1.64, 9.69], [9.37, 5.28, 8.84], [1.57, 5.44, 0.81], [3.71, 7.39, 10.68], [10.48, 7.86, 9.4], [7.53, 4.47, 6.51]]}}, "density": {"method": "The volume that VASP's r²SCAN+rVV10 gave after the learned potential's quench.", "known_error": "It was 4% from the measured density (root mean square) in 45 oxide glasses and dense films.", "g_per_cm3": 2.01}, "thermal_conductivity": {"method": "Calculated by the harmonic theory of Allen and Feldman, in r²SCAN+rVV10 without spin, by our plane-wave PAW DFT code. That relaxed the cell's atoms again at its volume, to 0.003 eV/Å, and found its force constants by perturbation theory, at 500 eV and Γ. They were interpolated to 4×4×4 wavevectors, with the long-ranged forces of the Born charges. A mode's diffusivity sums its couplings to the others by the heat flux, and we gave that sum's delta function a Gaussian's standard deviation of 1.8 meV, which is four spacings of the lower half of the modes. The modes have Bose–Einstein statistics, and the structure is frozen at every temperature. Anharmonicity, the long free paths of sound waves, any electrons' heat and a film's interfaces are left out.", "known_error": "It usually reads low, and it failed its check on films. For about 55 bulk oxide glasses at room temperature, it gave a median 0.8 of the measured value, and 0.65 to 1.1 for eight in ten. About a quarter of those were measured as diffusivities, which we multiplied by our own heat capacities. For 19 oxide and nitride films the median was 0.8 too, but that range was 0.5 to 1.6, and it predicted the changes between one laboratory's films no better than assuming none. In–Zn and In–Ga–Zn oxides read 0.45 to 0.75, and no oxide of Hf or Zr could be checked. Other temperatures are nearly unchecked, and the cold values can be much lower still, as Si₃N₄'s was at 100 K.", "cautions": ["Some of these results are doubtful; see the notes after them."], "at_300_k_w_per_m_k": 0.682, "along_x_y_and_z_at_300_k_w_per_m_k": [0.486, 0.84, 0.721], "by_temperature_w_per_m_k": {"100 K": 0.335, "150 K": 0.461, "200 K": 0.554, "250 K": 0.625, "300 K": 0.682, "400 K": 0.767, "500 K": 0.826, "600 K": 0.867}, "notes_on_the_results": {"cautions": ["In this cell, some interpolated modes away from Γ are imaginary, and are left out."]}}, "dielectric_response": {"method": "Perturbation theory in r²SCAN+rVV10 by our DFT code, on a shifted 2×2×2 mesh, with the ions' part from the harmonic modes at Γ. One soft mode can dominate that part in a cell.", "known_error": "These weren't themselves checked against measurements. In 356 oxide cells both constants were a median 2% above those of a method in VASP, whose static constant erred by about 25% against measured oxides. That one was 1.6 to 1.8 times too high for five of nine films with much La or Zr, and only 0.4 to 0.6 of the four highest measured constants, those of Nb₂O₅, SrTa₂O₆, LaLuO₃ and a bismuth borate.", "electronic_dielectric_constant": 2.21, "static_dielectric_constant": 3.86, "mean_born_charges_e": {"B": 2.15, "N": -1.8, "O": -1.58, "Si": 3.15}}, "notes_on_the_results": {"caution": ["In this cell, as last relaxed in r²SCAN+rVV10 by our DFT code, boron has only two neighbours within 2 Å at 1 of 17 sites. The learned potential's fast quench often leaves such atoms, which a real glass needn't have. In r²SCAN+rVV10, cells with them typically have a harmonic mode at 1,800 to 2,100 cm⁻¹, which cells without them lack."]}, "run_times": ["r²SCAN+rVV10 relaxation, perturbation theory with a field and Allen–Feldman sums in our DFT code (99 atoms): 425 s on 16 vCPUs (AMD EPYC)."]}